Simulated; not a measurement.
{"material": "amorphous SiO₂/largely crystalline HfO₂ with an oxide layer of 75% Tb and 25% Ti", "family": "dipole layers between amorphous silica and largely crystalline hafnia", "design": {"dopant": "Ti", "codopant": "Tb", "share": 75}, "added_cations_1e14_per_cm2": {"Tb": 5.44, "Ti": 1.81}, "method": "Learned potentials made this structure. NEP89 quenched the two films, and PET-MAD relaxed them, and then, with every mass set to 25 u, melted the middle of the stack at 5000 K, held it at 3200 K for 4.5 ps, cooled it to 1400 K in 9 ps and then to 100 K, and relaxed it. r²SCAN in our DFT code at 500 eV (PAW, Γ point, dipole correction) then relaxed it for up to 12 steps, towards 0.12 eV/Å. Atoms tagged 0 stayed where the potentials put them, and those tagged 2 moved as one body. The undoped stacks' and crystalline oxides' values were calculated beforehand in our DFT code, with the same PAW files. A threshold shift is the vacuum step of a blank, which is the same stack with a layer of HfO₂, less this stack's. The learned potential is poor for open 4f shells, so it melted Y in place of Tb, and only the DFT relaxation tells the two apart. There Tb is trivalent, with its 4f electrons held in the core, so their levels are left out of the gap.", "check_against_measurements": "This method missed its check: for six elements, differences between mean shifts were 0.32 V off, where 0.25 was allowed and predicting no change gives 0.44. That supports a large change's direction, and not its size. The other quantities are unchecked. No measured shift was compared for Tb. Measured with Ti alone, in other stacks: about +0.25 V for 1 nm of its oxide (Maeng et al., Applied Physics Letters 96, 082905, 2010).", "limits": "There is no silicon channel, gate metal or fixed charge, and the layer was put at the interface by hand. The potentials have no explicit long-range electrostatics. PET-MAD's energies favour large dipoles more than r²SCAN's do, so it probably exaggerates differences between layers. The slab's free faces can set its gap. The melt's height is fixed by an assumed volume for each oxide, which the added thickness mostly repeats.", "note": "This is one small glass. Its step scatters from glass to glass by 0.6 to 1.2 V, depending on the layer, so only the mean of many is a prediction. A state's shares are as our DFT code divides it among the atoms, and another division would give other shares.", "caution": "Some of these results are doubtful; see the notes after them.", "zero_of_the_shifts": "The blank only adds HfO₂ to HfO₂, which should shift nothing, yet its vacuum step lies 0.26 ± 0.05 V from that of the stack with no layer, for an unknown cause. So the zero of these shifts is unsure by about that much, and those from the blank were mostly more negative than the measured ones. This layer's mean shift is negative from the blank and positive from the stack with no layer, so the calculation doesn't show which way it moves a threshold.", "threshold_shift_of_all_cells_V": {"mean": -0.257, "standard_error": 0.068, "cells": 128, "mean_from_the_stack_with_no_layer": 0.008}, "r2SCAN": {"vacuum_step_hafnia_less_silica_eV": -1.164, "slab_gap_eV": 3.439, "highest_filled_state_shares": {"O": 0.95, "Si": 0.01, "Hf": 0.03, "Tb": 0.01, "Ti": 0.0}, "lowest_empty_state_shares": {"O": 0.21, "Si": 0.0, "Hf": 0.06, "Tb": 0.01, "Ti": 0.72}, "threshold_shift_V": 0.147, "largest_force_left_eV_per_angstrom": 0.096, "dopants": {"Tb": {"effective_coordination_number": 5.77, "oxygen_bond_angstrom": 2.301, "share_of_its_oxygens_on_Si": 0.5, "share_of_its_oxygens_on_Hf": 0.5}, "Ti": {"effective_coordination_number": 4.27, "oxygen_bond_angstrom": 1.871, "share_of_its_oxygens_on_Si": 0.11, "share_of_its_oxygens_on_Hf": 0.89}}, "Si_O_Si_bridges": 41, "oxygens_on_one_Si": 14, "O_O_bonds": 0}, "structure_from_the_learned_potentials": {"cell_angstrom": [10.5, 10.5, 29.0], "elements": "O Si O O O Si Si Si Si O O Si O O O O Si O O O O O O Si O Si O O O O O Si O O O O Si O O Si O O Si O Si Si O O O Si Si Si Si O Si Si O Si O O O Si Si O O O O O O O O O O Hf O O O Hf Hf Hf O O O Hf O O O O Hf Hf Hf Hf O Hf Hf O O O O O Hf Hf O O O Hf Hf Hf O O O O O O O Hf O O O O O O O Hf O O Hf Hf Hf O O Hf O O O O Hf O O O O O O Hf Tb Tb O O O O Tb Ti O Ti O O O Tb O O Tb O Tb O O", "tags": "100111011111110000011000110101110111101010111000010100011101000001110001222211122121211111112122112221212221222211121112211212122111221122112212111111111111111111111", "positions_angstrom": [[2.824, 8.252, 11.843], [4.524, 10.298, 5.756], [1.972, 4.996, 6.302], [7.234, 0.093, 11.294], [1.626, 4.341, 10.544], [4.678, 2.313, 11.521], [3.104, 3.962, 6.872], [9.592, 6.751, 12.113], [5.676, 10.21, 10.917], [3.09, 10.139, 9.845], [8.094, 7.027, 12.57], [10.361, 8.757, 14.264], [5.028, 1.13, 10.48], [7.452, 2.248, 9.492], [4.598, 0.019, 7.394], [3.506, 0.895, 5.092], [0.924, 6.164, 6.767], [7.426, 4.479, 6.149], [9.435, 8.549, 8.466], [0.981, 8.713, 9.979], [5.24, 9.657, 12.352], [1.912, 10.171, 6.697], [0.801, 6.593, 8.336], [9.848, 1.529, 6.1], [0.066, 7.751, 12.994], [3.841, 5.896, 16.468], [3.828, 8.836, 5.531], [8.655, 2.232, 11.795], [4.62, 3.964, 6.205], [3.749, 1.819, 12.726], [3.566, 6.115, 10.455], [10.495, 7.649, 9.3], [3.237, 8.404, 8.05], [6.094, 2.693, 12.216], [1.573, 3.857, 15.769], [2.352, 5.6, 12.706], [2.071, 9.41, 10.897], [7.57, 10.186, 7.349], [7.672, 4.245, 13.501], [2.565, 8.672, 6.576], [1.598, 10.482, 12.011], [9.697, 3.078, 6.506], [7.518, 3.466, 12.149], [4.717, 6.721, 12.843], [3.398, 6.687, 11.982], [2.15, 1.126, 5.975], [9.974, 0.565, 7.413], [9.91, 5.659, 6.383], [6.497, 2.114, 6.736], [3.135, 4.63, 9.95], [7.138, 0.727, 6.165], [8.144, 1.243, 10.565], [8.919, 4.444, 6.854], [8.658, 4.427, 8.473], [4.135, 9.626, 8.678], [7.38, 3.88, 9.306], [5.467, 9.281, 9.585], [1.185, 4.566, 12.124], [6.092, 4.233, 8.351], [9.966, 5.855, 16.971], [2.488, 2.455, 6.871], [8.942, 10.105, 8.231], [6.124, 3.7, 6.808], [1.508, 7.546, 6.093], [8.492, 1.073, 5.32], [7.421, 4.447, 10.818], [9.106, 0.296, 9.706], [9.734, 6.922, 10.499], [3.309, 4.565, 8.337], [6.03, 0.002, 5.22], [0.724, 1.404, 5.243], [4.115, 3.55, 10.663], [3.582, 2.695, 22.09], [5.332, 3.812, 22.371], [0.085, 5.222, 21.889], [5.325, 5.183, 23.84], [0.007, 3.457, 18.275], [7.092, 10.339, 19.763], [7.353, 5.874, 19.783], [7.084, 1.229, 23.48], [7.082, 10.472, 21.899], [8.038, 1.393, 18.917], [1.83, 10.433, 23.852], [3.561, 0.171, 19.769], [7.079, 7.946, 22.082], [7.187, 7.993, 15.037], [2.065, 9.22, 20.306], [5.844, 2.35, 17.758], [8.226, 7.106, 16.47], [5.334, 8.154, 18.351], [6.725, 2.854, 19.484], [0.058, 4.854, 19.685], [3.57, 5.223, 21.889], [10.287, 3.84, 16.422], [8.835, 3.811, 22.374], [8.828, 5.185, 23.841], [8.529, 3.966, 20.259], [5.106, 6.601, 19.66], [8.837, 10.433, 23.851], [5.332, 10.434, 23.854], [5.329, 9.064, 22.381], [3.6, 5.149, 19.712], [3.579, 10.471, 21.897], [1.247, 9.544, 14.668], [0.084, 2.696, 22.092], [3.575, 6.474, 23.475], [1.832, 3.813, 22.378], [0.313, 9.916, 19.523], [0.083, 10.473, 21.893], [0.078, 7.947, 22.084], [5.336, 2.376, 23.9], [1.824, 7.626, 23.904], [5.166, 3.957, 20.287], [8.882, 9.404, 20.209], [7.215, 7.349, 18.238], [3.583, 1.226, 23.48], [6.861, 4.594, 18.344], [7.465, 0.503, 15.847], [4.688, 7.24, 16.764], [1.834, 2.375, 23.908], [5.33, 7.623, 23.902], [0.987, 8.701, 17.929], [8.223, 3.051, 16.499], [7.077, 6.476, 23.47], [5.252, 9.214, 20.191], [7.074, 5.222, 21.885], [6.282, 3.818, 16.41], [8.83, 9.064, 22.377], [0.084, 1.224, 23.481], [9.959, 0.148, 17.784], [1.56, 6.132, 18.853], [5.461, 0.627, 16.563], [7.086, 2.697, 22.087], [8.825, 7.626, 23.901], [10.246, 1.692, 15.782], [3.889, 4.879, 17.75], [1.828, 9.064, 22.378], [3.577, 7.946, 22.09], [1.916, 4.074, 20.302], [3.983, 10.146, 17.822], [1.828, 5.184, 23.851], [8.833, 2.376, 23.907], [9.222, 6.384, 19.671], [0.078, 6.478, 23.474], [7.058, 9.775, 13.887], [3.4, 10.183, 13.555], [6.523, 9.799, 17.912], [9.902, 7.99, 15.632], [2.396, 1.22, 14.927], [1.236, 3.193, 12.978], [3.202, 3.225, 14.489], [1.0, 6.976, 17.322], [7.349, 5.505, 15.817], [8.728, 1.266, 16.908], [4.625, 5.006, 15.328], [10.225, 5.242, 12.323], [5.172, 2.383, 15.43], [1.448, 0.274, 16.716], [9.352, 9.981, 13.791], [5.488, 1.23, 20.016], [6.553, 6.162, 13.785], [5.057, 10.052, 14.982], [0.468, 1.181, 13.575], [1.796, 0.835, 18.991], [2.343, 6.516, 16.202]]}, "structure_after_r2SCAN": {"cell_angstrom": [10.5, 10.5, 29.0], "elements": "O Si O O O Si Si Si Si O O Si O O O O Si O O O O O O Si O Si O O O O O Si O O O O Si O O Si O O Si O Si Si O O O Si Si Si Si O Si Si O Si O O O Si Si O O O O O O O O O O Hf O O O Hf Hf Hf O O O Hf O O O O Hf Hf Hf Hf O Hf Hf O O O O O Hf Hf O O O Hf Hf Hf O O O O O O O Hf O O O O O O O Hf O O Hf Hf Hf O O Hf O O O O Hf O O O O O O Hf Tb Tb O O O O Tb Ti O Ti O O O Tb O O Tb O Tb O O", "tags": "100111011111110000011000110101110111101010111000010100011101000001110001222211122121211111112122112221212221222211121112211212122111221122112212111111111111111111111", "positions_angstrom": [[2.739, 8.347, 11.808], [4.524, 10.298, 5.756], [1.972, 4.996, 6.302], [7.195, 0.141, 11.265], [1.572, 4.443, 10.466], [4.648, 2.362, 11.451], [3.104, 3.962, 6.872], [9.564, 6.803, 12.074], [5.638, 10.289, 10.854], [3.093, 10.19, 9.812], [8.055, 7.084, 12.456], [10.283, 8.879, 14.163], [5.023, 1.216, 10.369], [7.481, 2.265, 9.478], [4.598, 0.019, 7.394], [3.506, 0.895, 5.092], [0.924, 6.164, 6.767], [7.426, 4.479, 6.149], [9.435, 8.549, 8.466], [0.989, 8.763, 9.881], [5.159, 9.756, 12.272], [1.912, 10.171, 6.697], [0.801, 6.593, 8.336], [9.848, 1.529, 6.1], [0.016, 7.813, 12.952], [3.714, 6.046, 16.243], [3.828, 8.836, 5.531], [8.641, 2.244, 11.814], [4.62, 3.964, 6.205], [3.689, 1.836, 12.608], [3.486, 6.228, 10.373], [10.508, 7.663, 9.275], [3.237, 8.404, 8.05], [6.073, 2.674, 12.172], [1.488, 3.998, 15.603], [2.294, 5.699, 12.625], [2.021, 9.492, 10.827], [7.57, 10.186, 7.349], [7.58, 4.274, 13.498], [2.565, 8.672, 6.576], [1.5, 10.578, 11.888], [9.697, 3.078, 6.506], [7.477, 3.477, 12.149], [4.66, 6.84, 12.729], [3.327, 6.793, 11.902], [2.15, 1.126, 5.975], [9.974, 0.565, 7.413], [9.91, 5.659, 6.383], [6.497, 2.114, 6.736], [3.102, 4.712, 9.929], [7.138, 0.727, 6.165], [8.148, 1.264, 10.558], [8.919, 4.444, 6.854], [8.658, 4.427, 8.473], [4.135, 9.626, 8.678], [7.38, 3.892, 9.302], [5.47, 9.3, 9.567], [1.137, 4.659, 12.043], [6.092, 4.233, 8.351], [9.875, 5.988, 16.751], [2.488, 2.455, 6.871], [8.942, 10.105, 8.231], [6.124, 3.7, 6.808], [1.508, 7.546, 6.093], [8.492, 1.073, 5.32], [7.408, 4.454, 10.816], [9.1, 0.294, 9.713], [9.775, 6.931, 10.474], [3.309, 4.565, 8.337], [6.03, 0.002, 5.22], [0.724, 1.404, 5.243], [4.096, 3.682, 10.708], [3.429, 2.861, 21.867], [5.179, 3.978, 22.148], [-0.068, 5.388, 21.666], [5.172, 5.349, 23.617], [-0.122, 3.604, 18.065], [6.941, 10.486, 19.542], [7.199, 6.044, 19.572], [6.932, 1.395, 23.258], [6.93, 10.638, 21.676], [7.877, 1.545, 18.718], [1.678, 10.598, 23.63], [3.426, 0.354, 19.576], [6.926, 8.112, 21.859], [7.129, 8.13, 14.903], [1.929, 9.378, 20.092], [5.687, 2.543, 17.563], [8.131, 7.266, 16.363], [5.158, 8.315, 18.135], [6.581, 3.019, 19.284], [-0.087, 5.016, 19.451], [3.417, 5.389, 21.667], [10.19, 3.984, 16.209], [8.683, 3.976, 22.151], [8.676, 5.351, 23.618], [8.395, 4.13, 20.043], [4.921, 6.766, 19.433], [8.684, 10.599, 23.628], [5.18, 10.599, 23.631], [5.177, 9.229, 22.158], [3.447, 5.306, 19.486], [3.426, 10.637, 21.674], [1.161, 9.676, 14.547], [-0.068, 2.862, 21.869], [3.423, 6.64, 23.252], [1.68, 3.979, 22.155], [0.174, 10.074, 19.34], [-0.069, 10.639, 21.67], [-0.075, 8.113, 21.862], [5.183, 2.542, 23.678], [1.672, 7.792, 23.682], [5.007, 4.116, 20.068], [8.727, 9.566, 20.001], [7.047, 7.542, 18.083], [3.43, 1.392, 23.258], [6.713, 4.764, 18.15], [7.356, 0.682, 15.681], [4.56, 7.394, 16.533], [1.682, 2.541, 23.685], [5.177, 7.789, 23.68], [0.887, 8.861, 17.742], [8.124, 3.204, 16.339], [6.924, 6.642, 23.247], [5.097, 9.376, 19.976], [6.922, 5.388, 21.662], [6.2, 3.969, 16.203], [8.677, 9.23, 22.154], [-0.069, 1.39, 23.258], [9.839, 0.308, 17.618], [1.426, 6.29, 18.618], [5.338, 0.806, 16.4], [6.933, 2.862, 21.864], [8.673, 7.791, 23.679], [10.15, 1.844, 15.605], [3.732, 5.04, 17.529], [1.675, 9.23, 22.155], [3.425, 8.112, 21.868], [1.76, 4.242, 20.085], [3.803, 10.339, 17.608], [1.676, 5.35, 23.628], [8.68, 2.542, 23.685], [9.071, 6.546, 19.395], [-0.075, 6.643, 23.252], [6.976, 9.937, 13.772], [3.301, 10.244, 13.487], [6.362, 9.949, 17.699], [9.818, 8.163, 15.551], [2.33, 1.345, 14.808], [1.222, 3.272, 12.846], [3.125, 3.342, 14.321], [0.88, 7.149, 17.087], [7.264, 5.677, 15.706], [8.631, 1.431, 16.733], [4.537, 5.147, 15.136], [10.171, 5.29, 12.322], [5.112, 2.526, 15.214], [1.375, 0.42, 16.585], [9.278, 10.077, 13.654], [5.341, 1.393, 19.81], [6.494, 6.285, 13.669], [4.977, 10.162, 14.875], [0.372, 1.288, 13.434], [1.652, 1.017, 18.848], [2.224, 6.685, 15.956]]}, "notes_on_the_results": {"known_limit": "Where our DFT code holds a lanthanide's 4f shell in the core, it uses pslibrary's PAW files with an added f projector. That projector was set by agreement with VASP, so a repeat in VASP isn't wholly independent. "}, "run_times": ["melt and quench of 2 cells with the learned potential PET-MAD, 64 runs (165 atoms): 2,053 to 5,616 s each on 4 vCPUs (AMD EPYC, Intel Xeon).", "r²SCAN relaxation in our DFT code, 128 runs (165 atoms): 130 to 933 s each on 16 vCPUs (AMD EPYC, Intel Xeon).", "HSE06 single point in our DFT code, 4 runs (165 atoms): 661 to 766 s each on 16 vCPUs (AMD EPYC)."]}